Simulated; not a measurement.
{"formula": "Ba6AsP3", "space_group": "R3", "property": "infrared spectrum", "method": {"name": "r²SCAN+rVV10, from the harmonic vibrations at Γ and the Born charges, with the response to a field in r²SCAN", "program": "dft", "known_error": "In our tests of r²SCAN on 200 measured infrared and Raman lines of 41 crystals, half of the frequencies were within 1.6% and nine in ten within 7%, soft ones worst, but no intensity was compared with a measurement."}, "notes": ["By symmetry, the optical modes are 9A + 9E, seen in both Raman and infrared spectra.", "Only a few kinds of bond are examined in naming a mode's motion, so it may also stretch others.", "The lines are at their harmonic, transverse frequencies. Stability away from Γ wasn't calculated. Intensities are areas, averaged over directions and for a mole of the formula as it's written. A relative one has the largest as 100. Brackets give the direction of the field that is absorbed. Only the main shares of the kinetic energy are given."], "caution": "Some of these results are doubtful; see the notes after them.", "values": {"infrared_active_lines": 18, "strongest_line_cm-1": 189, "its_intensity_km_per_mol": 1059, "total_intensity_km_per_mol": 4143, "highest_polar_longitudinal_frequency_cm-1": 243, "lines": [{"frequency_cm-1": 53, "symmetry": "E (⊥ c)", "relative_intensity": 0, "raman_active": true, "kinetic_energy": "Ba 100%"}, {"frequency_cm-1": 60, "symmetry": "A (∥ c)", "relative_intensity": 4, "raman_active": true, "kinetic_energy": "Ba 85%"}, {"frequency_cm-1": 65, "symmetry": "A (∥ c)", "relative_intensity": 2, "raman_active": true, "kinetic_energy": "Ba 94%"}, {"frequency_cm-1": 69, "symmetry": "E (⊥ c)", "relative_intensity": 1, "raman_active": true, "kinetic_energy": "Ba 97%"}, {"frequency_cm-1": 79, "symmetry": "E (⊥ c)", "relative_intensity": 0, "raman_active": true, "kinetic_energy": "Ba 99%"}, {"frequency_cm-1": 82, "symmetry": "A (∥ c)", "relative_intensity": 0, "raman_active": true, "kinetic_energy": "Ba 84%"}, {"frequency_cm-1": 88, "symmetry": "E (⊥ c)", "relative_intensity": 0, "raman_active": true, "kinetic_energy": "Ba 85%"}, {"frequency_cm-1": 93, "symmetry": "E (⊥ c)", "relative_intensity": 0, "raman_active": true, "kinetic_energy": "Ba 85%"}, {"frequency_cm-1": 108, "symmetry": "A (∥ c)", "relative_intensity": 0, "raman_active": true, "kinetic_energy": "Ba 97%"}, {"frequency_cm-1": 114, "symmetry": "A (∥ c)", "relative_intensity": 18, "raman_active": true, "kinetic_energy": "As 52%, Ba 46%", "motion": "stretches Ba–As"}, {"frequency_cm-1": 119, "symmetry": "A (∥ c)", "relative_intensity": 5, "raman_active": true, "kinetic_energy": "Ba 87%"}, {"frequency_cm-1": 131, "symmetry": "E (⊥ c)", "relative_intensity": 37, "raman_active": true, "kinetic_energy": "As 69%, Ba 29%", "motion": "stretches Ba–As"}, {"frequency_cm-1": 160, "symmetry": "A (∥ c)", "relative_intensity": 80, "raman_active": true, "kinetic_energy": "P 88%", "motion": "stretches Ba–P"}, {"frequency_cm-1": 169, "symmetry": "A (∥ c)", "relative_intensity": 30, "raman_active": true, "kinetic_energy": "P 88%", "motion": "stretches Ba–P"}, {"frequency_cm-1": 180, "symmetry": "E (⊥ c)", "relative_intensity": 87, "raman_active": true, "kinetic_energy": "P 89%", "motion": "stretches Ba–P"}, {"frequency_cm-1": 189, "symmetry": "E (⊥ c)", "relative_intensity": 100, "raman_active": true, "kinetic_energy": "P 90%", "motion": "stretches Ba–P"}, {"frequency_cm-1": 204, "symmetry": "A (∥ c)", "relative_intensity": 5, "raman_active": true, "kinetic_energy": "P 97%", "motion": "stretches Ba–P"}, {"frequency_cm-1": 211, "symmetry": "E (⊥ c)", "relative_intensity": 20, "raman_active": true, "kinetic_energy": "P 97%", "motion": "stretches Ba–P"}]}, "structure": {"cell": {"a": 8.194, "c": 21.343}, "sites": [["Ba", "9b", 0.0035, 0.7058, 0], ["Ba", "9b", 0.0102, 0.2955, 0.5011], ["As", "3a", 0, 0, 0.1093], ["P", "3a", 0, 0, 0.396], ["P", "3a", 0, 0, 0.6068], ["P", "3a", 0, 0, 0.8975]], "relaxed_in": "r²SCAN+rVV10", "starting_structure": "a calculated one from the Alexandria database"}, "ground_state": {"method": "r²SCAN+rVV10", "program": "dft", "energy_above_hull_meV_per_atom": 70, "magnetic_order": "none"}, "notes_on_the_results": {"notes": ["The second strongest line, at 180 cm⁻¹, is 87% as strong as the strongest, so a small error could make them change places.", "The Born charges, as means over directions and each element's atoms, are 2.18 for Ba, −3.17 for As and −3.30 for P. A line's dipole needn't follow from the mean Born charges, since their principal values run from 1.58 to 2.66 for Ba.", "The remaining notes are on the crystal's structure and ground state.", "At its size, the gap in r²SCAN+rVV10 is typically 20 to 40% too narrow, by our tests, and can be under half the real one."]}, "run_times": {"this_property": ["r²SCAN+rVV10 finite-difference Γ-point phonons with their ground state (10 atoms, 4×4×4 k-mesh): 3.0 min on 16 vCPUs (Intel Xeon).", "r²SCAN DFPT permittivity and Born charges with their ground state (10 atoms, 4×4×4 k-mesh, further k-points of its own for the field's response): 38 s on 16 vCPUs (AMD EPYC).", "Together these used 57 vCPU-minutes."]}}